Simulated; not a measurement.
{"material": "amorphous Zn₃₇Sn₃₆In₂₇ oxide", "family": "amorphous oxide semiconductors", "design": {"base": "In", "second": "Sn", "second_percent": 36, "third": "Zn", "third_percent": 37, "fourth": null, "fourth_percent": 0}, "nominal_atomic_percent": {"In": 10.82, "O": 59.92, "Sn": 14.43, "Zn": 14.83}, "method": "One cell of this glass, which learned potentials quenched from the melt and DFT then relaxed. One cell's values scatter about the glass's. Springs kept the hot anions from pairing. So fast a quench leaves more disorder than a real glass has, and the composition may really crystallise or unmix. VASP then calculated the cells in r²SCAN+rVV10 at one k-point, without spin. A cell counts as relaxed if no force is over 0.15 eV/Å. A learned potential proposes how the ions follow a strain or a field, and directions in which it slides are pinned. That can leave one cell's modulus a fifth too high. The moduli are Voigt's averages, an upper bound. Neighbours are counted within 1.32 times the cation's usual distance to its three nearest anions, and their means are over the cations. The mean bond length averages each kind of bond's median. The formation energy is from the elements' crystals and molecules, whose runs had their own cutoff and k-meshes, with no correction. The electrons' responses are plain r²SCAN's. The spectrum is of independent electrons on a finer mesh, with the empty bands raised by HSE06's shift. Tauc's line is fitted where α is 30,000 to 200,000 per cm, and no gap is given where it ends well below the cells' lowest transitions. The index is at 633 nm, from ε∞ in a finite field, with that spectrum's dispersion.", "check_against_measurements": {"summary": "Against measurements on dense films and bulk glasses of oxides and oxynitrides, this method's mean error, and its root-mean-square error in a change, were: density 1% low and 5% (45 cases); Young's modulus 18% low and 21% (29 cases); index 1% high and 3% (34 cases); dielectric constant κ 3% low and 37% (76 cases); Tauc gap 13% low and 23% (31 cases, and 1 with no value). Over amorphous materials of all sorts, they were 1% high and 2% for 50 bond lengths, and 1% high and 13% for 53 coordination numbers. No formation energy or thermal conductivity was compared.", "properties": {"density": {"bar": "met", "least_change_taken_as_resolved": "12%"}, "Young's modulus": {"bar": "missed, with an error in a change of 21% (23% among films), against a bar of 11% and 64% for predicting no change", "least_change_taken_as_resolved": "26%"}, "refractive index": {"bar": "missed, with an error in a change of 4.1% among films, against a bar of 3.5% and 19% for predicting no change", "least_change_taken_as_resolved": "7%"}, "dielectric constant κ": {"bar": "missed, with an error in a change of 37% (45% among films), against a bar of 15% and 90% for predicting no change", "least_change_taken_as_resolved": "57%"}, "mean bond length": {"bar": "missed, with an error in a change of 2.7% among films, against a bar of 2% and 22% for predicting no change", "least_change_taken_as_resolved": "4%"}, "mean coordination number": {"bar": "missed, with an error in a change of 13% (15% among films), against a bar of 10% and 69% for predicting no change", "least_change_taken_as_resolved": "17%"}}}, "atoms_in_the_cell": {"In": 10, "O": 60, "Sn": 15, "Zn": 15}, "density_g_per_cm3": 6.569, "youngs_modulus_gpa": 128.716, "mean_coordination": 5.35, "mean_bond_length_angstrom": 2.072, "formation_energy_ev_per_atom": -1.742, "bulk_modulus_gpa": 117.614, "shear_modulus_gpa": 48.845, "failures": [], "structure_from_the_learned_potential": {"cubic_cell_side_angstrom": 10.74, "positions_angstrom": {"In": [[4.405, 4.758, 1.043], [0.111, 7.69, 8.504], [10.328, 3.941, 7.82], [1.188, 0.386, 2.492], [10.128, 0.194, 6.079], [9.081, 9.427, 0.792], [6.798, 9.661, 3.236], [1.511, 4.164, 1.974], [5.417, 4.977, 8.707], [5.068, 10.504, 8.79]], "O": [[7.045, 0.933, 9.649], [2.889, 3.374, 0.568], [3.471, 9.343, 7.844], [8.473, 10.052, 4.775], [2.311, 2.403, 3.286], [7.679, 0.168, 1.762], [5.68, 1.254, 7.345], [9.261, 7.065, 4.233], [6.88, 6.169, 9.849], [8.058, 2.795, 0.906], [8.3, 2.465, 3.978], [3.222, 10.614, 2.912], [0.111, 4.033, 3.571], [0.737, 9.441, 5.204], [5.417, 8.864, 1.876], [8.343, 0.644, 7.199], [2.964, 0.953, 5.631], [4.85, 0.468, 0.188], [3.117, 1.071, 8.793], [3.72, 8.642, 5.099], [0.138, 2.232, 6.604], [9.716, 4.995, 6.208], [10.556, 3.795, 0.591], [0.812, 1.856, 9.662], [4.822, 2.924, 4.99], [8.984, 2.895, 9.016], [1.02, 6.066, 1.167], [1.306, 6.882, 4.153], [4.544, 6.598, 7.589], [0.841, 10.156, 7.595], [1.844, 6.956, 7.629], [2.866, 8.095, 1.892], [2.072, 10.644, 0.572], [9.674, 5.811, 8.958], [2.158, 4.222, 5.573], [10.26, 1.363, 1.737], [9.182, 8.508, 7.586], [7.202, 6.774, 6.709], [3.962, 5.945, 10.065], [7.144, 4.921, 4.209], [8.682, 5.373, 1.695], [0.093, 1.03, 4.223], [5.74, 3.579, 10.521], [4.513, 6.256, 4.813], [3.276, 5.201, 2.763], [5.374, 2.392, 2.396], [6.11, 9.271, 7.116], [10.08, 7.757, 10.613], [1.704, 8.558, 9.797], [6.85, 3.979, 7.461], [7.834, 8.057, 1.864], [7.527, 8.829, 9.973], [1.373, 4.381, 8.71], [3.833, 3.697, 8.005], [9.867, 10.692, 9.992], [6.032, 6.052, 1.655], [5.76, 0.33, 4.358], [0.028, 9.3, 2.158], [4.623, 8.663, 10.129], [6.642, 7.929, 4.401]], "Sn": [[7.335, 2.173, 8.101], [2.531, 2.928, 9.427], [10.084, 5.733, 0.205], [7.584, 6.501, 3.143], [6.278, 7.728, 0.395], [6.385, 1.63, 0.768], [3.163, 7.185, 3.644], [1.017, 2.708, 4.887], [5.408, 7.651, 6.07], [1.43, 10.68, 9.415], [3.321, 7.557, 8.934], [4.116, 1.393, 3.826], [2.422, 9.779, 6.184], [3.808, 9.761, 1.149], [9.778, 2.008, 10.671]], "Zn": [[4.089, 2.194, 6.771], [8.428, 8.144, 5.717], [0.005, 8.316, 3.815], [6.536, 3.06, 3.964], [2.437, 5.145, 7.232], [3.827, 4.485, 4.564], [8.402, 10.055, 8.693], [9.138, 3.562, 2.637], [1.121, 8.018, 0.985], [6.757, 0.007, 6.0], [10.701, 5.665, 4.743], [7.279, 4.648, 0.446], [7.801, 5.029, 6.035], [8.988, 0.865, 3.266], [7.959, 7.121, 8.505]]}}, "structure_relaxed_by_dft": {"cubic_cell_side_angstrom": 10.717, "positions_angstrom": {"In": [[4.406, 4.724, 1.045], [0.113, 7.717, 8.465], [10.312, 3.934, 7.817], [1.186, 0.398, 2.491], [10.108, 0.188, 6.088], [9.06, 9.415, 0.787], [6.783, 9.641, 3.233], [1.504, 4.149, 1.968], [5.406, 4.971, 8.675], [5.043, 10.474, 8.765]], "O": [[7.052, 0.925, 9.637], [2.888, 3.346, 0.572], [3.477, 9.305, 7.814], [8.46, 10.035, 4.756], [2.306, 2.391, 3.274], [7.651, 0.168, 1.748], [5.658, 1.253, 7.343], [9.242, 7.045, 4.226], [6.859, 6.144, 9.835], [8.036, 2.798, 0.915], [8.291, 2.455, 3.984], [3.218, 10.577, 2.911], [0.112, 4.015, 3.565], [0.724, 9.401, 5.21], [5.404, 8.844, 1.878], [8.324, 0.672, 7.168], [2.946, 0.949, 5.616], [4.839, 0.459, 0.179], [3.101, 1.062, 8.766], [3.713, 8.621, 5.086], [0.165, 2.216, 6.623], [9.704, 4.966, 6.188], [10.532, 3.793, 0.586], [0.804, 1.876, 9.633], [4.822, 2.905, 4.984], [8.951, 2.905, 9.006], [1.027, 6.051, 1.155], [1.318, 6.864, 4.143], [4.52, 6.581, 7.567], [0.83, 10.113, 7.595], [1.834, 6.965, 7.591], [2.865, 8.073, 1.88], [2.062, 10.633, 0.576], [9.651, 5.812, 8.923], [2.173, 4.195, 5.57], [10.23, 1.364, 1.738], [9.157, 8.516, 7.546], [7.176, 6.752, 6.713], [3.939, 5.917, 10.046], [7.121, 4.908, 4.199], [8.675, 5.375, 1.692], [0.102, 1.018, 4.232], [5.728, 3.55, 10.473], [4.517, 6.238, 4.804], [3.272, 5.183, 2.753], [5.355, 2.393, 2.383], [6.107, 9.26, 7.111], [10.058, 7.755, 10.581], [1.707, 8.546, 9.784], [6.83, 3.973, 7.436], [7.82, 8.043, 1.855], [7.507, 8.803, 9.948], [1.378, 4.404, 8.709], [3.829, 3.693, 7.987], [9.859, 10.673, 9.961], [6.013, 6.033, 1.656], [5.736, 0.321, 4.352], [0.027, 9.29, 2.152], [4.609, 8.63, 10.108], [6.626, 7.907, 4.39]], "Sn": [[7.308, 2.175, 8.093], [2.529, 2.931, 9.402], [10.065, 5.73, 0.193], [7.568, 6.484, 3.133], [6.261, 7.708, 0.394], [6.37, 1.624, 0.766], [3.173, 7.164, 3.627], [1.015, 2.698, 4.886], [5.397, 7.64, 6.062], [1.4, 10.672, 9.407], [3.303, 7.531, 8.921], [4.103, 1.391, 3.813], [2.417, 9.754, 6.17], [3.796, 9.739, 1.143], [9.754, 2.012, 10.649]], "Zn": [[4.064, 2.189, 6.759], [8.403, 8.13, 5.704], [0.005, 8.293, 3.798], [6.529, 3.049, 3.961], [2.441, 5.151, 7.207], [3.839, 4.471, 4.548], [8.352, 10.036, 8.658], [9.117, 3.551, 2.626], [1.117, 8.002, 0.985], [6.745, 0.026, 5.987], [10.686, 5.65, 4.729], [7.27, 4.63, 0.436], [7.789, 5.018, 6.019], [8.971, 0.846, 3.282], [7.949, 7.104, 8.493]]}}, "run_times": ["melt and quench on the learned potential PET-MAD-S 1.6 (with VASP's single points, to correct its pressure), 6 runs (97 to 100 atoms): 2,939 to 10,404 s each on 16 vCPUs (AMD EPYC).", "r²SCAN+rVV10 relaxation in VASP, 6 runs (97 to 100 atoms): 895 to 4,231 s each on 16 vCPUs (AMD EPYC).", "r²SCAN response to a field in VASP, 4 runs (97 to 100 atoms): 1,699 to 3,641 s each on 16 vCPUs (AMD EPYC).", "r²SCAN+rVV10 force constants in VASP, 4 runs (97 to 100 atoms): 1,216 to 2,141 s each on 16 vCPUs (AMD EPYC, Intel Xeon).", "r²SCAN+rVV10 elastic constants in VASP, 6 runs (97 to 100 atoms): 1,372 to 4,358 s each on 16 vCPUs (AMD EPYC, Intel Xeon).", "HSE06 levels in VASP, 4 runs (97 to 100 atoms): 210 to 378 s each on 16 vCPUs (AMD EPYC, Intel Xeon).", "r²SCAN optical spectrum in VASP, 4 runs (97 to 100 atoms): 1,365 to 2,088 s each on 16 vCPUs (AMD EPYC, Intel Xeon)."]}